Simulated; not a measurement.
{"formula": "V4WMn3", "space_group": "P4/mmm", "property": "electric field gradients and quadrupole couplings", "method": {"name": "r²SCAN", "program": "dft", "known_error": "In our tests on 74 crystals, none a known magnet or with a U, 83 quadrupole couplings lay typically 10% from the measured ones, but small ones can be far off, and in four salts with nearly degenerate d orbitals Fe's Mössbauer splittings were mostly 1.6 to 3 times too large."}, "notes": ["The gradients are for atoms at rest. Vzz is the tensor's principal value of largest size. A coupling is the size of eQVzz/h, for the isotope's tabulated quadrupole moment Q (Stone, IAEA, INDC(NDS)-0833, 2021). A site's number counts its element's sites in the structure's order.", "Spin–orbit coupling is left out, which can move the gradients at and beside W. In our tests it moved some heavy elements' by next to nothing, and Bi's in Bi₂Se₃ by over half.", "We haven't compared a gradient at W with measurement, so the known error doesn't cover it.", "The gradients are those of the magnetic state, whose order, uneven filling of the orbitals or slight distortion can give a site a gradient or an asymmetry that the structure's symmetry forbids. Where it makes a site's atoms differ, the largest is given. An NQR line leaves out the hyperfine field of that order, which would split it.", "The remaining notes are on the crystal's structure and ground state.", "r²SCAN can give a metal moments that are too large, or that the real one lacks, and can choose the wrong order.", "r²SCAN's large moments on V made several metals' volumes over 5% too large in our tests."], "caution": "Some of these results are doubtful; see the notes after them.", "structure": {"cell": {"a": 3.01, "c": 11.98}, "sites": [["V", "2g", 0, 0, 0.1286], ["V", "2g", 0, 0, 0.3761], ["W", "1c", 0.5, 0.5, 0], ["Mn", "1d", 0.5, 0.5, 0.5], ["Mn", "2h", 0.5, 0.5, 0.2552]], "relaxed_in": "r²SCAN", "starting_structure": "a calculated one from the Alexandria database"}, "values": {"sites": {"V1": {"Vzz_1e21_V_per_m2": 0.0}, "V2": {"Vzz_1e21_V_per_m2": 0.12, "asymmetry": 0.0, "Vzz_axis": "along c", "isotope": "51V", "quadrupole_coupling_size_MHz": 0.154, "highest_NQR_line_MHz": 0.033}, "W": {"Vzz_1e21_V_per_m2": 16.5, "asymmetry": 0.0}, "Mn1": {"Vzz_1e21_V_per_m2": -1.07, "asymmetry": 0.0, "isotope": "55Mn", "quadrupole_coupling_size_MHz": 8.54, "highest_NQR_line_MHz": 2.56}, "Mn2": {"Vzz_1e21_V_per_m2": -1.26, "asymmetry": 0.0, "isotope": "55Mn", "quadrupole_coupling_size_MHz": 10.1, "highest_NQR_line_MHz": 3.03}}}, "ground_state": {"method": "r²SCAN", "program": "dft", "energy_above_hull_meV_per_atom": 23, "magnetic_order": "antiferromagnetic"}, "notes_on_the_results": {"notes": ["At V2, a coarser mesh of k-points changes the gradient by 16%.", "By Löwdin's projections, V2's d orbitals hold 3.94 electrons, and dxy + dx²−y² − (dxz + dyz)/2 − dz² is 0.00, with z along the axis of Vzz. These counts move charge from anions to cations, so they compare only between sites with like neighbours, and to about 0.03 electron. A positive imbalance makes Vzz more positive, but uneven p orbitals, which aren't counted, often outweigh it.", "At V1, Vzz is under 0.005 in size, and is counted as zero.", "At W, Mn1 and Mn2, a coarser mesh of k-points may change the gradient by up to a quarter, or by 0.04 × 10²¹ V/m² where it is small."]}, "run_times": {"this_property": ["r²SCAN single point with electric field gradients, 2 runs (16 atoms, spin-polarised): 23 s (512 k-points) and 79 s (900 k-points) on 16 vCPUs.", "r²SCAN single point (16 atoms, 512 k-points, spin-polarised): 48 s on 16 vCPUs (Intel Xeon).", "Together these used 40 vCPU-minutes."]}}